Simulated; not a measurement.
{"formula": "Y3Co8Ni", "space_group": "R-3m", "property": "orbital make-up of the electronic states", "method": {"name": "r²SCAN, with Löwdin's projections of the states", "program": "our DFT code", "known_error": "In our tests on 61 crystals, our DFT code and VASP agreed within 0.05 eV on a centre and 1 point on a share nine times in ten, but another choice of orbitals often changes a share by 10 to 60% of itself, and typically moves a centre by 0.1 eV, or by 0.3 for an early metal's d and 0.7 for a metal's p."}, "notes": ["Our DFT code projects the states on free atoms' orbitals, made orthogonal by Löwdin's method, and our own script averages over energy, so counts and shares are approximate.", "A shell's centre is the mean energy of the middle 80% of its filled states, over all its element's atoms, and its marks are the means around their 10% and 90% points. Its count includes its share of the bonds, so a formally empty shell has one too.", "Energies are from the Fermi level, and states are counted down to −12 eV, or −17 for Y 4d. A shell may have gaps between its marks, so its centre is a mean and needn't be a level. Weight in a distant band can pull a mark far out, and the centre too.", "Densities of states are of both spins, and are converged to about 5%, except beside narrow peaks and in dips. Those at the Fermi level are averaged over about 0.1 eV, so beside a steep edge they take in its tail.", "The rest of the states lies in shells that aren't named, such as most elements' outer s, or in no orbital, as between the atoms. Most metals' empty p shells aren't projected on, so their neighbours' counts and shares take in part of that weight.", "The d shell of Y is wide enough to take in part of the neighbours' states, so its weight in the filled states and at the Fermi level can be too high.", "The remaining notes are on the crystal's structure and ground state.", "r²SCAN puts the magnetic metals Cr, Fe and Co too low in energy beside many of their compounds, so one that has been made can seem unstable, most of all where that element is among its competing phases.", "r²SCAN can give a metal moments that are too large, or that the real one lacks, and can choose the wrong order."], "caution": "The crystal's structure or ground state is in some doubt; see the notes after the results.", "structure": {"cell": {"a": 5.005, "c": 24.398}, "sites": [["Y", "3a", 0, 0, 0], ["Y", "6c", 0, 0, 0.1407], ["Co", "6c", 0, 0, 0.3258], ["Co", "18h", 0.1587, 0.8413, 0.4127], ["Ni", "3b", 0, 0, 0.5]], "relaxed_in": "r²SCAN", "starting_structure": "a calculated one from the Open Quantum Materials Database"}, "values": {"filled_shells": {"Y 4d": {"electrons_per_atom": 2.3, "centre_eV": -2.49, "lower_mark_eV": -4.8, "upper_mark_eV": -0.6}, "Co 3d": {"electrons_per_atom": 7.8, "centre_eV": -2.53, "lower_mark_eV": -4.3, "upper_mark_eV": -0.8}, "Ni 3d": {"electrons_per_atom": 8.8, "centre_eV": -2.09, "lower_mark_eV": -3.3, "upper_mark_eV": -0.9}}, "states_at_the_fermi_level_per_eV_per_atom": 0.83, "mean_states_per_eV_per_atom_in_ranges_from_the_fermi_level": {"−1.5 to 0 eV": 1.06, "−0.3 to 0 eV": 0.88, "0 to 0.3 eV": 0.95, "0 to 1.5 eV": 0.97}, "shares_at_the_fermi_level_percent": {"Co 3d": 67, "Y 4d": 13, "Ni 3d": 6, "the rest": 13}, "states_at_the_fermi_level_per_eV_per_atom_of_its_element": {"Y 4d": 0.44, "Co 3d": 0.83, "Ni 3d": 0.61}}, "ground_state": {"method": "r²SCAN", "program": "our DFT code", "energy_above_hull_meV_per_atom": 51, "magnetic_order": "ferromagnetic", "kind_of_order_is_decided_in_this_method": false}, "notes_on_the_results": {"notes": ["Within 1.5 eV of the Fermi level the density of states, per eV and atom and averaged over about 0.1 eV, is highest (1.72) at −1.40 eV. Within 1.5 eV of the Fermi level it is lowest (0.67) at +0.50 eV.", "The remaining notes are on the crystal's structure and ground state.", "The magnetic order is undecided, since the lowest states are too close to rank with confidence."]}, "run_times": {"this_property": ["Our DFT code, r²SCAN single point with density of states (12 atoms, 8×8×8 k-mesh, 15×15×15 k-mesh for the density of states, spin-polarised): 1.8 min on 16 vCPUs (AMD EPYC)."]}}